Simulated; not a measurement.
{"formula": "CsBF4", "space_group": "Pnma", "property": "electronic permittivity and Born charges", "method": {"name": "HSE06 perturbation theory, with the ions held, on the structure from r²SCAN", "program": "dft", "known_error": "In our tests of HSE06 on 19 crystals without moments, the electronic permittivity was typically 2% from the measured one, and at worst 35% too low."}, "notes": ["The indices and the reflectance, at normal incidence, hold well below the gap and above the vibrations, and the polarisability is by Clausius and Mossotti's relation. A single permittivity is a mean over directions, and the single index and the reflectance follow from the mean electronic permittivity. The principal indices are listed lowest first, and the birefringence is their spread.", "Tensors have x along a and y in the plane of a and b, and a Born tensor is that of the atom at its site's listed position, with a row for each direction of the field. An element's sites are numbered in the structure's order.", "The structure's stability wasn't tested in HSE06.", "The remaining notes are on the crystal's structure and ground state.", "The gap of a halide in r²SCAN is typically 25 to 35% too narrow, by our tests."], "caution": "The crystal's structure or ground state is in some doubt; see the notes after the results.", "values": {"electronic_permittivity": 1.86, "refractive_index": 1.36, "principal_refractive_indices": [1.361, 1.362, 1.366], "birefringence": 0.005, "reflectance_below_the_gap": 0.024, "electronic_polarisability_Å3_per_formula_unit": 5.64, "electronic_permittivity_tensor": [[1.87, 0, 0], [0, 1.86, 0], [0, 0, 1.85]], "born_charges_e": [{"site": "Cs", "mean": 1.3, "tensor": [[1.35, 0, -0.02], [0, 1.26, 0], [-0.02, 0, 1.29]]}, {"site": "B", "mean": 2.3, "tensor": [[2.33, 0, 0.02], [0, 2.31, 0], [0, 0, 2.25]]}, {"site": "F1", "mean": -0.88, "tensor": [[-0.84, 0, 0.35], [0, -0.65, 0], [0.35, 0, -1.15]]}, {"site": "F2", "mean": -0.89, "tensor": [[-1.32, 0, 0.22], [0, -0.68, 0], [0.21, 0, -0.68]]}, {"site": "F3", "mean": -0.91, "tensor": [[-0.76, 0.1, -0.08], [0.1, -1.12, 0.26], [-0.07, 0.26, -0.86]]}]}, "measured": ["Measured: refractive index 1.35 (orthorhombic, at 589.6 nm).", "Measured: refractive index 1.36 (orthorhombic, at 589 nm, approximate, same for all three axes)."], "structure": {"cell": {"a": 9.73, "b": 5.702, "c": 7.653}, "sites": [["Cs", "4c", 0.1967, 0.25, 0.1559], ["B", "4c", 0.0406, 0.25, 0.7047], ["F", "4c", 0.1237, 0.25, 0.556], ["F", "4c", 0.4013, 0.25, 0.8405], ["F", "8d", 0.0693, 0.0494, 0.806]], "relaxed_in": "r²SCAN", "starting_structure": "a measured one from the Crystallography Open Database"}, "ground_state": {"method": "r²SCAN", "program": "dft", "energy_above_hull_meV_per_atom": 0, "magnetic_order": "none"}, "notes_on_the_results": {"notes": ["The remaining notes are on the crystal's structure and ground state.", "Learned potentials relaxed some other structures of this formula and put them higher, and DFT didn't calculate them, so one may still be lower."]}, "run_times": {"this_property": ["HSE06 single point (24 atoms, 8 k-points): 14 s on 16 vCPUs (AMD EPYC).", "HSE06 DFPT permittivity and Born charges with their ground state (24 atoms, 8 k-points, further k-points of its own for the field's response): 65 s on 16 vCPUs (AMD EPYC).", "Together these used 21 vCPU-minutes."]}}